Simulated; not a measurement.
{"title": "A matched pair for the selective deposition of Ru: Ru(tmm)(CO)₃, with EtI as the inhibitor, on Ru(0001) and on SiO₂", "precursor": "Ru(tmm)(CO)₃ [tricarbonyl(trimethylenemethane)ruthenium]", "inhibitor": "EtI [iodoethane]", "series": ["Selective deposition: Ru(tmm)(CO)₃ [tricarbonyl(trimethylenemethane)ruthenium], after each inhibitor, on two surfaces. The first is bare Ru(0001), and the second is amorphous SiO₂ with 4.1 OH per nm²"], "method": "Plane-wave PAW DFT, on periodic slabs. Learned potentials quenched any glass and proposed the poses and paths, and r²SCAN+rVV10 refined the lowest, so it gives the structures, bond lengths and charges. The other functionals' energies are single points on those structures, with hybrids only where the slab has a gap. A lower pose or path may exist, and only a few sorts of first reaction were searched. On a layer those were up to three sorts at what is left of the surface, and one attack on the inhibitor.", "known_errors": "Such calculations failed our test of whether they predict a measured selectivity. A kinetic rule, which we fixed beforehand, turned their energies into a call of growth on one surface, on the other, or with no selectivity. It was right for 22 of 50 published cases (44%), where always saying “no selectivity” is right for 25. Of the 25 selective cases it got 6 and had 3 backwards, and it called 9 of the other 25 selective. Where all the functionals agreed it was right for 19 of 38. On 24 further cases it got 11, as does that same guess. This tests the slabs, the energies and that rule together, and says nothing of any one energy's accuracy. The simpler comparisons of rates that are given here weren't tested themselves, and neither they nor the methods' agreement should be read as a forecast of whether or where a film grows. Each surface is one small, ideal patch, which is taken to stay as it is. A rate is that of the most reactive site that was found, however scarce, so a face with few such sites can seem as reactive as one with many. Steps, grain boundaries, dirt, later reactions, the precursor's decomposition in the gas and the growth of nuclei are left out, so a ratio of first steps' rates isn't a film's selectivity. This method's transition states missed our check against measurements: r²SCAN+rVV10 put 18 of 19, mostly of small molecules on silicon and metals, lower against the gas than experiments do, and was off by 0.38 eV on average (76% of their mean size, or 3.7 decades in a rate at 250 °C), and rev-vdW-DF2 by 0.30 eV (59%). A second check judged r²SCAN+rVV10's mean errors by pass marks that we fixed beforehand. Its measurements are mostly of small molecules, and its desorptions mostly of weakly bound ones, near 200 K. The 55 free-energy barriers to desorption from metals were 22% off, mostly too high, which passes, but is no better than guessing one value for all (rev-vdW-DF2 was 30% off, mostly too low, and misses). Without Au and Ag r²SCAN+rVV10's error is 32%, which would miss. The 31 on bare oxides and graphite were 18% off, which passes (rev-vdW-DF2 was 29% off, and misses). The 20 prefactors of desorption were 1.5 decades off, mostly too high, which only just passes, but is no better than guessing one value for all. The 16 free-energy barriers to a first reaction on metals were 26% off, mostly too low, which misses (rev-vdW-DF2 was 26% off, mostly too low, and misses). The 14 free-energy barriers to a layer's decomposition on metals were 51% off, mostly too high, which misses, and is no better than guessing one value for all (rev-vdW-DF2 was 50% off, and misses). The worst was four times too high, in a perfect layer that left its fragments no free site, and 3 more layers gave no value. The 10 chances that a precursor reacts at a collision were 4.2 decades off, too high in 8, which misses, and is no better than guessing one value for all (rev-vdW-DF2 was 4.0 decades off, too high in 8, and misses). About half of those references are our estimates from the dose that saturates a face, whereas the calculation is for its best site. The 12 chances that H₂ or CH₄ reacts at a collision with a metal were 1.6 decades off, too high in 12, which passes (rev-vdW-DF2 was 1.0 decades off, too high in 10, and passes). The 43 full layers' densities were 27% off, which misses. On metals the outcome was right for 42 of 43 molecules that react on heating, and 18 of 27 that leave whole, which misses. Another 5 of its slowest cases hadn't ended. No rate was checked for a precursor of Mo, Ru or Hf, on a native oxide, or for any precursor on a layer. The SiO₂ slab isn't in its lowest form. The values here count from the slab as it was prepared, unless they say otherwise.", "definitions": "Energies are electronic ones, in eV, with no zero-point term. A binding energy, a top and a reaction energy count from the surface and the molecule apart, and are negative where they lie lower. A reaction's top is its highest saddle, or what stands in for one, and its products may lie higher still. Its barrier is that top above the whole molecule's bound state, as it's given. No barrier was searched between that state and the gas or a path's start, so the desorption barrier is taken as the binding's size. A reaction's values are those of the site where its path was followed, and its product may lie lower at another. A table of the fastest reaction's rates takes each method's own fastest at each temperature. But on a layer each reaction's way in from the gas was followed too, and gives the top where it's the harder step. A star marks what is bound to the surface, and ·H a molecule or ligand that has taken up a hydrogen.", "rates": {"about": "Rates are by transition-state theory, from each named method's energies on r²SCAN+rVV10's structures, with a value for each temperature. The spread is the range of the methods' logarithms. rev-vdW-DF2 and optB88-vdW are close kin, so their agreement shows little. Gases are ideal, with their translation, rigid rotation, symmetry number and spin. Calculated vibrations are r²SCAN+rVV10's harmonic ones, of the whole molecule and of the surface's light atoms that it engages. A small imaginary one counts as real, and any under 50 cm⁻¹ is raised to that. Estimated vibrations come from a rule of ours, which turns a gas's rigid motions into soft vibrations and is fitted to calculated ones, so their prefactors are only typical ones. On 919 calculated states, most of them outside that fit, it misses the free energy's thermal part by 12% on average (about 13-fold in a rate at 280 °C), and by far more with bulky ligands, so it's shifted to match a like calculated state where there is one. For a bulky precursor that is bonded or reacting on an insulator's layer, that shift instead comes from fits of ours to how tightly its structure is held, made on about 4,000 calculated states. With each face left out in turn, they miss those states' thermal part by 5% on average (about threefold in a rate at 250 °C). They're less sure in the most crowded states, and at a top that is no saddle. On a conductor's layer the same fits are used, and are less sure, since they were made on insulators. They're corrected there by half of their mean miss on the clean face, for that precursor or else for others. Every site is taken to cover 0.2 nm², to match the calculated one, to ignore its neighbours and to trap each molecule that strikes it while it's empty. Desorption follows from that by detailed balance. “At once” marks a constant over kT/h, about 10¹³ s⁻¹, where this theory fails and no spread is given. A reaction's rate is how fast an unreacted site is converted for good, if that were its only reaction. A product can fall back until its by-product leaves, or until a further step uses it up, which is assumed to take a second. Only the time that a site spends unreacted is counted, so a rate can exceed that step's. An H atom that splits off an arriving molecule on a metal is assumed not to return. The rate includes the wait for a molecule, so it can't exceed the collisions, and methods that all reach that limit may still differ on the barrier. Tunnelling, other conformers and a weakly bound molecule's free gliding are left out, so the spread isn't the whole error. These are single steps on an ideal face, and not rates of growth.", "celsius": [150, 250, 350], "pressures_Pa": {"precursor": 10, "inhibitor": 100}}, "surfaces": {"Ru(0001)": {"is": "bare Ru(0001)", "work_function_eV": {"r²SCAN+rVV10": 5.15}}, "SiO₂": {"is": "amorphous SiO₂ with 4.1 OH per nm²", "note": "This is one patch of 1.5 nm² of one glass, whose sites differ from each other and from other patches'. It has strained small rings, and hollows about 5 Å deep.", "its_form_here": "These are the values of another form of the surface, 0.02 eV below the prepared one in r²SCAN+rVV10, to which it relaxed once a molecule was taken off.", "slab's_band_edges_from_the_vacuum_eV": {"r²SCAN+rVV10": {"highest_filled": -7.92, "lowest_empty": -1.73}, "HSE06-D3(BJ)": {"highest_filled": -8.86, "lowest_empty": -1.55}}}}, "precursor_on_the_clean_surfaces": {"Ru(0001)": {"cell": "1.01 nm², 64 atoms before the gas, 3×3 k-points and 540 eV", "doubts": ["Some of these results are doubtful; see the notes after them."], "whole_molecule": {"held_by": "10 bonds between its C and the face's Ru, 3 bonds between its Ru and the face's Ru and 1 bond between its O and the face's Ru", "shortest_distances_Å": {"its C to the face's Ru": 2.0, "its Ru to the face's Ru": 2.66, "its O to the face's Ru": 2.19}, "its_most_stretched_bond": "Ru–C, by 61%", "bader_charge_of_the_bound_molecule_e": -1.39, "binding_energy_eV": {"r²SCAN+rVV10": -4.17, "rev-vdW-DF2": -3.54, "optB88-vdW": -3.2, "spread": "0.97 eV (23%)"}, "vibrations": "calculated", "desorption": {"log10_prefactor_per_second_at_250_C": 18.9, "log10_rate_constant_per_second": {"r²SCAN+rVV10": [-32.3, -22.5, -15.8], "rev-vdW-DF2": [-24.7, -16.3, -10.7], "optB88-vdW": [-20.7, -13.1, -8.0], "spread": [11.6, 9.4, 7.8]}}}, "fastest_reaction_by_r²SCAN+rVV10_at_250_C": {"equation": "Ru(tmm)(CO)₃ → C₇H₅O₃Ru* + H*, by C–H scission", "doubts": ["Its top is the highest structure on the lowest way through all that DFT's search calculated, and may be no true saddle.", "Some of these results are doubtful; see the notes after them."], "sort": "scission of one of its C–H bonds", "lengths_at_its_top_Å": {"C–H, parting": 1.57}, "bader_charge_of_the_gas's_atoms_at_its_end_e": -1.74, "reaction_energy_eV": {"r²SCAN+rVV10": -4.55, "rev-vdW-DF2": -3.88, "optB88-vdW": -3.49, "spread": "1.06 eV (23%)"}, "vibrations": "calculated", "log10_prefactor_per_second_at_250_C": 13.1, "notes_on_the_results": {"doubts": ["An approximate top stands in for its transition state, so its rate is rough."]}}, "other_reactions": [{"equation": "Ru(tmm)(CO)₃ → Ru(tmm)(CO)₂* + CO*", "doubts": ["Some of these results are doubtful; see the notes after them."], "r²SCAN+rVV10": {"reaction_energy_eV": -4.26}, "notes_on_the_results": {"doubts": ["At 250 °C its product mostly falls back.", "Its top has no imaginary vibration among the atoms that were moved, so it's very flat, or needs more of the face to move.", "Its reaction energy is that of a lower form of the product, to which no way was calculated."]}}], "notes_on_the_results": {"doubts": ["The bound molecule has a bond far longer than in the gas (Ru–C, by 61%), so it's only loosely called whole. Its binding, and the barriers that count from it, are those of a molecule that has already opened or partly come apart."]}}, "SiO₂": {"cell": "1.45 nm², 101 atoms before the gas, 1×1 k-points and 540 eV", "whole_molecule": {"held_by": "1 hydrogen bond between its O and the face's H", "shortest_distances_Å": {"its O to the face's H": 2.04}, "bader_charge_of_the_bound_molecule_e": 0.04, "binding_energy_eV": {"r²SCAN+rVV10": -0.86, "rev-vdW-DF2": -0.73, "optB88-vdW": -1.06, "HSE06-D3(BJ)": -0.93, "ωB97M-V": -0.89, "spread": "0.33 eV (38%)"}, "vibrations": "calculated", "desorption": {"log10_prefactor_per_second_at_250_C": 17.6, "log10_rate_constant_per_second": {"r²SCAN+rVV10": [8.8, 10.5, 11.6], "rev-vdW-DF2": [10.3, 11.7, 12.7], "optB88-vdW": [6.3, 8.5, 9.9], "HSE06-D3(BJ)": [7.9, 9.8, 11.0], "ωB97M-V": [8.4, 10.2, 11.4], "spread": [4.0, 3.2, 2.8]}}}, "fastest_reaction_by_r²SCAN+rVV10_at_250_C": {"equation": "O–H* + Ru(tmm)(CO)₃ → O–Ru(CO)₃(tmm·H)*", "doubts": ["Some of these results are doubtful; see the notes after them."], "sort": "addition of the face's O–H to its tmm ligand and its Ru", "lengths_at_its_top_Å": {"O–H, parting": 1.51, "H–C, forming": 1.3, "Ru–O, forming": 3.41}, "bader_charge_of_the_gas's_atoms_at_its_end_e": 0.73, "reaction_energy_eV": {"r²SCAN+rVV10": -1.23, "rev-vdW-DF2": -1.05, "optB88-vdW": -1.39, "HSE06-D3(BJ)": -1.19, "ωB97M-V": -1.33, "spread": "0.34 eV (28%)"}, "vibrations": "calculated", "log10_prefactor_per_second_at_250_C": 12.0, "notes_on_the_results": {"doubts": ["By r²SCAN+rVV10 at 250 °C its product mostly falls back, so its rate rests on the assumed further step, and would be higher if that is quicker.", "Its reaction energy is that of a lower form of the product, to which no way was calculated."]}}, "other_reactions": [{"equation": "Ru(tmm)(CO)₃ → Ru(tmm)(CO)₂* + CO", "doubts": ["Some of these results are doubtful; see the notes after them."], "r²SCAN+rVV10": {"reaction_energy_with_the_by_product_in_the_gas_eV": 0.93}, "notes_on_the_results": {"doubts": ["Its saddle is very loose, or another motion's."]}}]}}, "inhibitor_on_the_clean_surfaces": {"Ru(0001)": {"cell": "1.01 nm², 64 atoms before the gas, 3×3 k-points and 510 eV", "whole_molecule": {"held_by": "3 bonds between its I and the face's Ru", "shortest_distances_Å": {"its I to the face's Ru": 2.68}, "its_most_stretched_bond": "C–I, by 4%", "bader_charge_of_the_bound_molecule_e": 0.11, "binding_energy_eV": {"r²SCAN+rVV10": -1.62, "rev-vdW-DF2": -1.41, "optB88-vdW": -1.37, "spread": "0.25 eV (15%)"}, "vibrations": "calculated", "desorption": {"log10_prefactor_per_second_at_250_C": 16.3, "log10_rate_constant_per_second": {"r²SCAN+rVV10": [-2.1, 1.5, 3.8], "rev-vdW-DF2": [0.5, 3.5, 5.5], "optB88-vdW": [0.9, 3.9, 5.9], "spread": [3.0, 2.4, 2.1]}}}, "fastest_reaction_by_r²SCAN+rVV10_at_250_C": {"equation": "EtI → C₂H₄* + I* + H*, in which further bonds part too", "doubts": ["Some of these results are doubtful; see the notes after them."], "sort": "scission of one of its C–H bonds", "lengths_at_its_top_Å": {"C–H, parting": 1.17}, "bader_charge_of_the_gas's_atoms_at_its_end_e": -0.84, "reaction_energy_eV": {"r²SCAN+rVV10": -3.89, "rev-vdW-DF2": -3.39, "optB88-vdW": -3.15, "spread": "0.74 eV (19%)"}, "vibrations": "calculated", "log10_prefactor_per_second_at_250_C": 13.6, "notes_on_the_results": {"doubts": ["Another proposed path, which might be lower, came to nothing in DFT.", "Bonds other than its own changed too, and the energies include that.", "Its reaction energy is that of a lower form of the product, to which no way was calculated."]}}, "other_reactions": [{"equation": "EtI → I* + C₂H₅*", "r²SCAN+rVV10": {"reaction_energy_eV": -3.34}}]}, "SiO₂": {"cell": "1.45 nm², 101 atoms before the gas, 1×1 k-points and 540 eV", "whole_molecule": {"held_by": "1 hydrogen bond between its I and the face's H", "shortest_distances_Å": {"its I to the face's H": 2.71}, "bader_charge_of_the_bound_molecule_e": 0.06, "binding_energy_eV": {"r²SCAN+rVV10": -0.75, "rev-vdW-DF2": -0.73, "optB88-vdW": -0.93, "HSE06-D3(BJ)": -0.88, "ωB97M-V": -0.76, "spread": "0.20 eV (27%)"}, "vibrations": "calculated", "desorption": {"log10_prefactor_per_second_at_250_C": 16.2, "log10_rate_constant_per_second": {"r²SCAN+rVV10": [8.6, 10.1, 11.1], "rev-vdW-DF2": [8.9, 10.3, 11.3], "optB88-vdW": [6.5, 8.4, 9.6], "HSE06-D3(BJ)": [7.0, 8.8, 10.0], "ωB97M-V": [8.5, 10.0, 11.0], "spread": [2.4, 1.9, 1.7]}}}, "fastest_reaction_by_r²SCAN+rVV10_at_250_C": {"equation": "O–H* + EtI → O–C₂H₅* + HI", "sort": "exchange of its I with the face's O–H", "lengths_at_its_top_Å": {"O–H, parting": 0.99, "C–I, parting": 3.26, "H–I, forming": 2.37, "C–O, forming": 2.37}, "reaction_energy_with_the_by_product_in_the_gas_eV": {"r²SCAN+rVV10": 0.35, "rev-vdW-DF2": 0.32, "optB88-vdW": 0.27, "HSE06-D3(BJ)": 0.33, "spread": "0.08 eV (23%)"}, "desorption_barrier_of_the_by_product_eV": {"r²SCAN+rVV10": 0.52, "rev-vdW-DF2": 0.5, "optB88-vdW": 0.58, "HSE06-D3(BJ)": 0.61, "spread": "0.11 eV (21%)"}, "vibrations": "calculated", "log10_prefactor_per_second_at_250_C": 12.9}}}, "inhibitor_layers": {"Ru(0001)": {"form": "a layer of C₂H₄ and I from EtI, held by C–Ru bonds (EtI → C₂H₄* + I* + ½ H₂)", "doubts": ["Some of these results are doubtful; see the notes after them."], "molecules_in_the_cell": 4, "molecules_per_nm2": 2.5, "height_Å": 2.7, "bonds_to_the_face_of_its_largest_fragment": {"C–Ru": {"for_each_molecule": 4.0, "mean_Å": 2.29}}, "share_of_the_face_hidden_from_above": 0.78, "widest_opening_from_above_Å": 2.9, "widest_opening_with_one_missing_Å": 5.2, "energy_of_adding_the_first_eV": {"r²SCAN+rVV10": -3.25, "rev-vdW-DF2": -2.88, "optB88-vdW": -2.7, "spread": "0.55 eV (17%)"}, "notes_on_the_results": {"doubts": ["A lone molecule's first product reacted further as DFT relaxed it, and the layer is of what it became. In a crowded layer that might not happen."]}}, "SiO₂": {"no_layer": "No layer was built, since by r²SCAN+rVV10 the whole molecule leaves within a second even at 100 °C, and no reaction that was found would leave a lasting product within an hour at 1 kPa and up to 400 °C."}}, "precursor_on_a_full_layer": {"Ru(0001)": {"cell": "1.57 nm², with 128 atoms in the slab and its layer, 2×2 k-points and a cutoff of 540 eV", "not_searched": ["No attack on the inhibitor was searched, since none of the usual sorts suits it and this precursor."], "whole_molecule": {"held_by": "no bond or hydrogen bond, going by distances", "shortest_distances_Å": {"its H to an inhibitor's H": 2.26}, "height_of_its_Ru_above_the_undisturbed_layer's_highest_heavy_atom_Å": 3.4, "bader_charge_of_the_bound_molecule_e": -0.05, "binding_energy_eV": {"r²SCAN+rVV10": -0.68, "rev-vdW-DF2": -0.54, "optB88-vdW": -0.72, "spread": "0.18 eV (26%)"}, "vibrations": "estimated", "desorption": {"log10_prefactor_per_second_at_250_C": 17.6, "log10_rate_constant_per_second": {"r²SCAN+rVV10": [10.7, 12.1, 12.9], "rev-vdW-DF2": [12.4, "at once", "at once"], "optB88-vdW": [10.3, 11.7, 12.6], "spread": [2.1, null, null]}}}, "fastest_reaction_by_r²SCAN+rVV10_at_250_C": {"equation": "Ru(tmm)(CO)₃ → C₇H₅O₃Ru* + H*, by C–H scission", "doubts": ["Some of these results are doubtful; see the notes after them."], "sort": "scission of one of its C–H bonds", "lengths_at_its_top_Å": {"C–H, parting": 1.48}, "reaction_energy_eV": {"r²SCAN+rVV10": 0.01, "rev-vdW-DF2": 0.25, "optB88-vdW": 0.21, "spread": "0.24 eV"}, "vibrations": "estimated", "log10_prefactor_per_second_at_250_C": 11.9, "notes_on_the_results": {"doubts": ["By r²SCAN+rVV10 at 250 °C its H could return within a second, so its rate holds only if that H is carried off.", "Its saddle wasn't followed down to the reactants and the products."]}}}}, "precursor_on_a_layer_with_one_molecule_missing": {"Ru(0001)": {"cell": "1.57 nm², with 121 atoms in the slab and its layer, 2×2 k-points and a cutoff of 540 eV", "doubts": ["Some of these results are doubtful; see the notes after them."], "not_searched": ["No further reaction was searched, since in the learned potential the precursor reacts freely with the face itself."], "whole_molecule": {"held_by": "bonding of its C to the face's Ru, bonding of its O to the face's Ru and bonding of its Ru to the face's Ru", "shortest_distances_Å": {"its C to the face's Ru": 2.18}, "height_of_its_Ru_above_the_undisturbed_layer's_highest_heavy_atom_Å": 0.1, "bader_charge_of_the_bound_molecule_e": -1.33, "binding_energy_eV": {"r²SCAN+rVV10": -3.47, "rev-vdW-DF2": -2.89, "optB88-vdW": -2.72, "spread": "0.75 eV (22%)"}, "vibrations": "estimated", "desorption": {"log10_prefactor_per_second_at_250_C": 19.3, "log10_rate_constant_per_second": {"r²SCAN+rVV10": [-21.7, -13.9, -8.6], "rev-vdW-DF2": [-14.8, -8.3, -3.9], "optB88-vdW": [-12.8, -6.6, -2.5], "spread": [8.9, 7.3, 6.1]}}}, "notes_on_the_results": {"doubts": ["The search moved inhibitors by up to 1.5 Å across the face, and the energies include that. No barrier to those moves was calculated, so the layer may block more than this shows."]}}}, "comparison": {"about": "These are calculated steps on ideal slabs, and no forecast of whether or where a film grows, even where the methods agree. A rule that we built on such steps called 22 of 50 published cases of selective deposition rightly (44%), where always saying “no selectivity” gets 25. What follows comes from the same states as the rates above. The precursor's uptake is how often an empty site gains it for at least a second. Where the bound molecule stays that long, every collision is assumed to count, less any that a calculated saddle before that state turns back. Otherwise it's the collisions times the chance of its likeliest reaction that leaves its central atom there. It has a range where a product can fall back or carry that atom off, or where the whole molecule, if it ignored its neighbours, would fill most sites but leaves within a second, as the further step that uses that state up takes a second or no time. Where r²SCAN+rVV10 has a by-product leave within that second, its calculated exit is the further step, and gives no range. By our own criterion the inhibitor stays where a lone molecule takes the layer's form within 100 s at 100 Pa, and then can't return to the gas within a second. A form that loses an H to a metal, or an acidic one to a bare metallic nitride's N or a metal's adsorbed O (whose hop to the metal is assumed), stays instead unless it's over 0.2 eV uphill in free energy, with that H adsorbed or gone as H₂ at 0.1 Pa, and always where we lack the H's energy. The layer is then taken to be complete, unless heat removes one of its molecules, or takes one over the top of a scission on a metal (other than a β hydrogen's), within a second, which may only thin it, and the precursor then has no rate. Nor has it where a form that wouldn't last crosses such a top, or loses one of two fragments other than H, sooner than it returns to the gas. Otherwise, where no form stays the surface is taken to be clean, though a few molecules may still break there, and where only another form does, whose layer wasn't calculated, the precursor has no rate. A layer is full by our own cut-off on what a further molecule gains, and a missing molecule's site is as it was before the inhibitor came. Further bonds, cross-links and reactions of a molecule's leftover ligands are left out, and only a few sorts of loss were searched. A form that has given off a by-product is assumed not to return, though on a hydroxylated oxide it might, by taking a neighbouring OH's proton.", "the_inhibitor's_fate": {"Ru(0001)": {"note": "These leave out its decomposition, which has no calculated rate.", "r²SCAN+rVV10": ["stays as fragments unless it decomposes", "stays as fragments unless it decomposes", "stays as fragments unless it decomposes"], "rev-vdW-DF2": ["stays as fragments unless it decomposes", "stays as fragments unless it decomposes", "stays as fragments unless it decomposes"], "optB88-vdW": ["stays as fragments unless it decomposes", "stays as fragments unless it decomposes", "stays as fragments unless it decomposes"]}, "SiO₂": {"r²SCAN+rVV10": ["reacts too slowly to stay", "reacts too slowly to stay", "reacts too slowly to stay"], "rev-vdW-DF2": ["reacts too slowly to stay", "reacts too slowly to stay", "reacts too slowly to stay"], "optB88-vdW": ["reacts too slowly to stay", "reacts too slowly to stay", "reacts too slowly to stay"], "HSE06-D3(BJ)": ["reacts too slowly to stay", "reacts too slowly to stay", "reacts too slowly to stay"]}}, "log10_of_the_precursor's_uptake_on_Ru(0001)_over_that_on_SiO₂": {"without the inhibitor": {"r²SCAN+rVV10": [7.6, 8.0, "7.0 to 9.6"], "rev-vdW-DF2": [8.5, "7.9 to 9.6", "7.5 to 11.0"], "optB88-vdW": [4.5, "4.7 to 6.4", "4.8 to 8.3"], "spread": [4.0, 3.3, 2.7]}}, "at_250_C": {"the inhibitor": "By r²SCAN+rVV10, on Ru(0001) the inhibitor stays as fragments unless it decomposes, and on SiO₂ it reacts too slowly to stay. On Ru(0001) the layer is of what a lone molecule went on to become (EtI → C₂H₄* + I* + ½ H₂) after scission of one of its C–H bonds, which might not happen in a crowd. On Ru(0001) one more molecule would still lower the free energy, by about 0.3 eV, so a real layer may be denser, and may block better. On Ru(0001) no rate is given for the layer's loss by heat or H₂. The film's own surface is like Ru(0001), so in this model further doses of the inhibitor would fare on the film as they do there.", "without the inhibitor": "By r²SCAN+rVV10, on Ru(0001) the precursor binds by 4.2 eV and stays, and is assumed to be taken up at every collision, which is an upper limit, as any barrier on its way in is left out. On Ru(0001) its bound state already has a bond far longer than in the gas, and so is partly reacted. On SiO₂ the precursor is taken up by reacting (O–H* + Ru(tmm)(CO)₃ → O–Ru(CO)₃(tmm·H)*), at about 10^-4 s⁻¹. Its calculated uptake is at least tenfold faster on Ru(0001) by all 3 methods."}}, "run_times": {"about": "Measured hours of all the calculations that this pair draws on, most of which other records share. A card is a GPU.", "programs": ["dft", "dft", "PET-MAD-S 1.6.0", "simple-dftd3 1.7"], "r²SCAN+rVV10": {"core_hours": 990.91}, "rev-vdW-DF2": {"core_hours": 142.83}, "optB88-vdW": {"core_hours": 154.08}, "HSE06-D3(BJ)": {"core_hours": 5.47, "card_hours": 0.05}, "ωB97M-V": {"core_hours": 6.76, "card_hours": 0.12}, "searches, and other runs": {"core_hours": 324.31, "card_hours": 0.22}}}